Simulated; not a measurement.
{"step": "CNH* → CN* + H*", "face": "Ni₂Al₃(10-11)", "about": "Part of a network of reactions for the thermal atomic layer deposition of Ni2Al3 on itself. The slab was cut from the crystal at rev-vdW-DF2's lattice (a = 4.023, c = 4.895 Å), and is 8.5 Å thick, with its lowest 56% of atoms held and Al outermost. In rev-vdW-DF2 it had the lowest surface energy of 27 endings of 9 low-index faces that aren't polar, each in its smallest cell, at chemical potentials midway between those of the film's equilibria with its two neighbouring solids. In rev-vdW-DF2's tests of this slab with Cl, CO and an adatom, a finer k-mesh than the energies' moved an energy of adsorption by up to 0.01 eV (0.9%), a wider cell (where the site was the same) by 0.01 eV (0.9%), and more held layers by 0.04 eV (2.9%), where the percentages are of those energies' mean size.", "method": "Plane-wave PAW DFT in our DFT code. rev-vdW-DF2 made the structures and vibrations, from starts that learned potentials proposed, and r²SCAN+rVV10, optB88-vdW and RPBE are single points on those structures. optB88-vdW is close kin to rev-vdW-DF2, so their agreement shows little, and RPBE has no dispersion, so it binds large fragments too weakly. A star marks what is adsorbed. Each fragment is alone in its cell on a clean face, where a film that grows is crowded and rough. Energies are electronic, with no zero-point energy unless they say so. The slab is Al60Ni30, with its lowest 50 atoms held, in a cell of 1.21 nm² by 25 Å, with a dipole correction. Its k-mesh is 2×2 shifted for structures and 3×3 for energies, which are extrapolated from a Gaussian smearing of 0.2 eV. Each energy had a search for lower electronic states. rev-vdW-DF2's also tested for a magnet, and the other methods have spin only where it found one. Wavenumbers are with the slab held still, so by the reduced mass the stretch of a bond to one of its atoms is too low, by up to about half where that atom is much the lighter. Reactants and products are each at their lowest found, and apart, from runs that aren't among those timed here. Atoms count as bonded within 1.22 times the sum of their covalent radii plus 0.1 Å, and hollows of different stacking aren't told apart.", "search": "The learned potential PET-MAD began 18 scans and 40 guesses with the bonds half made, and refined the lowest, which it also tried at 24 other places. Another learned potential climbed from 32 copies of the lowest tops. DFT tried 4 of the lowest paths, and a lower one may exist. Moves between sites and conformers are taken to be faster than the step. One calculator jumped between all these structures, which is the likely cause of any warning on its trajectory's energy.", "known_errors": ["Against 15 barriers of small molecules on Ru, Rh, Ir and NiAl, derived from measurements (three are those of functionals that match molecular beams, one of them RPBE), the mean absolute error was 0.41 eV (46% of the mean size) in rev-vdW-DF2, 0.50 (55%) in r²SCAN+rVV10, 0.35 (39%) in optB88-vdW and 0.16 (18%) in RPBE. On average rev-vdW-DF2 put the 7 from the gas 0.56 eV (77%) too low, the 5 splittings on the surface 0.29 eV (31%) too low and the 3 recombinations 0.28 eV (22%) too high. In rev-vdW-DF2, 29 differences between them of over 0.2 eV (0.87 on average) were 58% off, and 86% had the right sign. So rev-vdW-DF2 missed our pass mark (0.2 eV and 25%, with differences under 50% off and 85% right in sign). RPBE met it. Trends between faces are barely tested. No measured case had a halogen, a precursor or a large ligand, or was on Mo or a silicide.", "A random 162 steps were searched again on PET-MAD alone, about three times as hard and from another seed. In rev-vdW-DF2 its top was over 0.1 eV lower (about 14% of a typical barrier) in 24, and that much higher in 11. Only 10 of the lower ones were converged saddles that lead to the products, and those were at most 0.5 eV lower.", "As a test of the program alone, VASP made r²SCAN+rVV10 single points on the same structures for 1099 steps of smaller fragments without spin. Its barriers differed from our DFT code's by a mean 0.004 eV (0.6% of their mean size), and by at most 0.03."], "outcome": "The top is a saddle that was converged on DFT's forces, with a negative curvature along its mode. DFT relaxations from its two sides gave the structures before and after it. Those could stop at 0.05 eV/Å, so either may be a shelf and no true minimum.", "top_above_the_reactants_eV": {"rev-vdW-DF2": 1.51, "r²SCAN+rVV10": 1.74, "optB88-vdW": 1.48, "RPBE": 1.52, "range": "0.26 eV, 17% of their mean size (0.26 eV without RPBE)"}, "reaction_energy_eV": {"rev-vdW-DF2": -0.18, "r²SCAN+rVV10": -0.07, "optB88-vdW": -0.3, "RPBE": -0.12, "range": "0.23 eV, 137% of their mean size (0.23 eV without RPBE)", "signs": "agree"}, "rates": {"about": "By transition-state theory, at kT/h over the highest in free energy of the top and the two sides, with no tunnelling, diffusion or count of equivalent paths. Where two fragments meet, a constant is per site, and is to be multiplied by both coverages. The adsorbate's atoms vibrate harmonically on a rigid slab, with imaginary modes and those under 50 cm⁻¹ raised to that, which understates the entropy of what is loosely bound.", "°C": [200, 300, 400], "forward": {"rev-vdW-DF2_zero_point_change_to_the_top_eV": -0.17, "rev-vdW-DF2_prefactor_over_the_top_at_300_°C_per_s": "1.7e+13", "log10_rate_constant_per_s": {"rev-vdW-DF2": [-1.2, 1.4, 3.2], "r²SCAN+rVV10": [-3.6, -0.6, 1.5], "optB88-vdW": [-0.8, 1.7, 3.5], "RPBE": [-1.2, 1.4, 3.2], "range": [2.8, 2.3, 2.0], "range_without_RPBE": [2.8, 2.3, 2.0]}}, "backward": {"rev-vdW-DF2_zero_point_change_to_the_top_eV": -0.04, "rev-vdW-DF2_prefactor_over_the_top_at_300_°C_per_s": "1.3e+13", "log10_rate_constant_per_s": {"rev-vdW-DF2": [-4.5, -1.4, 0.8], "r²SCAN+rVV10": [-5.8, -2.4, -0.1], "optB88-vdW": [-5.4, -2.1, 0.2], "RPBE": [-3.9, -0.9, 1.2], "range": [1.9, 1.5, 1.3], "range_without_RPBE": [1.3, 1.0, 0.9]}}}, "in_rev-vdW-DF2": {"apart": {"CNH*": "C to 4 Al; N to 2 Al", "CN*": "C to 2 Al; N to 2 Al", "H*": "H to 1 Al"}, "along_the_path": {"before": {"eV_against_the_top_on_the_structures_mesh": -1.46, "parting_N2–H3_Å": 1.02, "bonded": "C to 4 Al; N to 2 Al"}, "top": {"eV_against_the_top_on_the_structures_mesh": 0.0, "parting_N2–H3_Å": 1.52, "bonded": "C to 2 Al; N to 1 Al; H to 1 Al"}, "after": {"eV_against_the_top_on_the_structures_mesh": -1.4, "parting_N2–H3_Å": 3.24, "bonded": "C to 2 Al; N to 2 Al; H to 1 Al"}}, "at_the_top": {"bonds_to_the_slab_Å": {"C1–Al(s)": [2.0, 2.02], "N2–Al(s)": [2.02], "H3–Al(s)": [1.71]}, "own_bonds_Å": {"C1–N2": 1.27}, "bader_charge_e": -2.23, "bader_charges_e": {"C1": -0.56, "N2": -1.3, "H3": -0.36}, "work_function_eV": {"clean": 3.87, "with_it": 4.09}, "largest_move_of_a_slab_atom_Å": 0.51, "wavenumbers_cm-1": "1091i 205 282 332 383 465 850 1367 1430", "structure_Å": "C1 0.00 0.00 1.13; N2 -0.53 1.07 1.57; H3 0.51 2.17 1.78; Al(s) 1.64 -0.53 0.07; Al(s) -1.06 -1.22 -0.04; Al(s) -1.80 1.59 0.09; Al(s) 1.06 2.44 0.17"}}, "run_times": ["a search for a fragment's poses with the learned potential PET-MAD (93 atoms): 156 s on 16 vCPUs (AMD EPYC).", "a search for a step's saddles with the learned potential PET-MAD (93 atoms): 810 s on 16 vCPUs (Intel Xeon).", "rev-vdW-DF2 search for a saddle and its ends in our DFT code, with the learned potential PET-MAD choosing the steps, 2 runs (93 atoms): 339 to 1,377 s each on 16 vCPUs (Intel Xeon).", "rev-vdW-DF2 relaxation of a slab in our DFT code (90 atoms): 31 s on 16 vCPUs (AMD EPYC).", "rev-vdW-DF2 single point on a slab in our DFT code, with a search for lower electronic states, 3 runs (90 to 93 atoms): 43 to 650 s each on 16 vCPUs (AMD EPYC, Intel Xeon).", "r²SCAN+rVV10 single point on a slab in our DFT code, with a search for lower electronic states, 2 runs (90 to 93 atoms): 135 to 271 s each on 16 vCPUs (AMD EPYC, Intel Xeon).", "optB88-vdW single point on a slab in our DFT code, with a search for lower electronic states, 2 runs (90 to 93 atoms): 32 to 49 s each on 16 vCPUs (AMD EPYC).", "RPBE single point on a slab in our DFT code, with a search for lower electronic states, 2 runs (90 to 93 atoms): 40 to 42 s each on 16 vCPUs (AMD EPYC).", "searches for saddles and their ends with a learned potential, and not DFT (93 atoms): 25 s on one shared H100.", "rev-vdW-DF2 force constants of an adsorbate by finite differences in our DFT code (93 atoms): 302 s on 16 vCPUs (Intel Xeon)."]}